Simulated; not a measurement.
{"formula": "BaMn2P2", "space_group": "I4/mmm", "property": "lattice thermal conductivity", "of": {"temperature_K": 300}, "method": {"name": "the phonons' Boltzmann equation with three-phonon, four-phonon and isotope scattering but none by spins, and wave-like tunnelling between branches, on forces from r²SCAN", "program": "The DFT code, phono3py 4.13 and FourPhonon 1.3, with our own scripts for the force constants", "known_error": "In our test of r²SCAN near 300 K on 44 crystals that are bonded in three dimensions, it lay typically 13% above single crystals' measured values and 50% above polycrystals', and one in ten was off by a factor of 2. None of those was a metal or a magnet, or held hydrogen."}, "notes": ["The crystal is taken as perfectly ordered, and any mixing of its elements on one kind of site, as in a solid solution, would usually lower the conductivity, and greatly if their masses differ widely.", "The conductivity is a mean over directions, for the perfect lattice as it is at 0 K, whether or not that survives to this temperature.", "The force constants were fitted to the forces in 102 randomly displaced supercells, with Born charges found by perturbation theory with PBEsol+U, on the crystal as relaxed in that, with a U of 3.9 eV on Mn.", "The forces are those of the antiferromagnetic state that was calculated, at 0 K. Heat that the spins carry is left out, and so is their scattering of phonons. That scattering would lower the lattice's part, above all where the spins are disordered. In our test at 300 K, MnF₂, MnO and MnTe, and NiO and Fe₂O₃ with a U, came out at 0.7 to 1.4 times their measured conductivities, but Cr₂O₃ at 3.4 times.", "The strongest bonds set the cubic forces' share, which says little of a loosely held atom.", "The carriers' medians are weighted by the heat that each mode carries, and that of the free path needn't be the product of the other two. These medians follow whichever modes still carry the heat, so more scattering can raise them.", "Branches are counted from the lowest at each wavevector.", "The phonons' mesh has 2,890 wavevectors, and a listed mode's share of the heat is that of all its equivalent wavevectors together. The modes nearest Γ also stand for the longer waves that the mesh misses, so their shares, and those of the lowest frequencies, depend on the mesh.", "Tunnelling between branches is in the conductivity, and is left out of the shares of the heat and of the medians.", "The grains' walls are taken to scatter every phonon. The values by axis within one grain have the bulk crystal's tunnelling.", "The heat capacity and the diffusivity too are the vibrations' alone.", "Wavevectors q are in the reciprocal axes of the conventional cell.", "The remaining notes are on the crystal's structure and ground state.", "r²SCAN can choose the wrong magnetic order, or give one to a crystal that really has none."], "caution": "The crystal's structure or ground state is in some doubt; see the notes after the results.", "values": {"conductivity_W_per_m_K": 5.7, "conductivity_by_axis_W_per_m_K": {"a": 6.8, "b": 6.8, "c": 3.5}, "isotopically_pure_conductivity_W_per_m_K": 5.7, "conductivity_in_100_nm_grains_W_per_m_K": 3.9, "conductivity_by_axis_within_one_100_nm_grain_W_per_m_K": {"a": 4.9, "b": 4.9, "c": 1.9}, "frequency_below_which_heat_is_carried_in_100_nm_grains_cm-1": {"50%": 79, "90%": 172}, "percent_of_heat_by_the_lowest_three_branches_in_100_nm_grains": 55, "lattice_thermal_diffusivity_mm2_per_s": 3.2, "isochoric_heat_capacity_MJ_per_m3_K": 1.8, "heat_carriers": {"median_free_path_nm": 23, "median_speed_km_per_s": 2.2, "median_lifetime_ps": 12, "percent_of_heat_capacity_that_carries_half_the_heat": 2.3}, "frequency_below_which_heat_is_carried_cm-1": {"50%": 62, "90%": 158}, "percent_of_heat_by_frequency_cm-1": {"0 to 20": 8, "20 to 40": 21, "40 to 60": 19, "60 to 80": 16, "80 to 100": 11, "100 to 120": 7, "120 to 140": 4, "140 to 160": 4, "160 to 180": 3, "180 to 200": 3, "over 200": 4}, "percent_of_heat_by_branch": {"1": 11, "2": 27, "3": 30, "4": 7, "5": 6, "6": 8, "7 to 15": 12}, "modes_that_carry_the_most_heat": [{"branch": 3, "at": "q = (1/17, 0, 0)", "equivalent_wavevectors": 4, "frequency_cm-1": 25, "speed_km_per_s": 5.0, "lifetime_ps": 110, "percent_of_heat": 5.0}, {"branch": 2, "at": "q = (1/17, 0, 1/5)", "equivalent_wavevectors": 8, "frequency_cm-1": 19, "speed_km_per_s": 2.7, "lifetime_ps": 210, "percent_of_heat": 4.7}, {"branch": 3, "at": "q = (0, 0, 1/5)", "equivalent_wavevectors": 2, "frequency_cm-1": 22, "speed_km_per_s": 4.2, "lifetime_ps": 180, "percent_of_heat": 3.1}, {"branch": 2, "at": "q = (1/17, 0, 0)", "equivalent_wavevectors": 4, "frequency_cm-1": 14, "speed_km_per_s": 2.8, "lifetime_ps": 130, "percent_of_heat": 1.8}, {"branch": 2, "at": "q = (1/17, 1/17, 0)", "equivalent_wavevectors": 4, "frequency_cm-1": 23, "speed_km_per_s": 3.2, "lifetime_ps": 110, "percent_of_heat": 1.7}, {"branch": 3, "at": "q = (2/17, 1/17, 0)", "equivalent_wavevectors": 8, "frequency_cm-1": 50, "speed_km_per_s": 4.0, "lifetime_ps": 38, "percent_of_heat": 1.5}, {"branch": 3, "at": "q = (1/17, 0, 1/5)", "equivalent_wavevectors": 8, "frequency_cm-1": 31, "speed_km_per_s": 4.4, "lifetime_ps": 24, "percent_of_heat": 1.5}, {"branch": 3, "at": "q = (2/17, 0, 0)", "equivalent_wavevectors": 4, "frequency_cm-1": 48, "speed_km_per_s": 4.5, "lifetime_ps": 52, "percent_of_heat": 1.3}], "heat_capacity_weighted_anharmonic_linewidth_percent_of_frequency": 0.98, "cubic_forces_at_classical_thermal_displacements_percent_of_harmonic": 19, "four_phonon_percent_of_heat_carrying_phonons_scattering": 11, "tunnelling_percent_of_conductivity": 1}, "structure": {"cell": {"a": 4.036, "c": 13.07}, "sites": [["Ba", "2a", 0, 0, 0], ["Mn", "4d", 0, 0.5, 0.25], ["P", "4e", 0, 0, 0.3544]], "relaxed_in": "r²SCAN", "starting_structure": "a calculated one from the Materials Project"}, "ground_state": {"method": "r²SCAN", "program": "dft", "energy_above_hull_meV_per_atom": 0, "magnetic_order": "antiferromagnetic"}, "notes_on_the_results": {"notes": ["The conductivity would be 15% higher without four-phonon scattering, and 5% lower in the relaxation-time approximation.", "Our own correction for the longest sound waves, which phono3py's mesh samples poorly, gives 9% of the conductivity.", "By the fitted force constants, the lowest optical mode at Γ is 75 cm⁻¹, moving the atoms mostly perpendicular to c, with 55% of its kinetic energy on Ba, 31% on Mn and 13% on P; and the lowest mode of the waves that double the cell, at q = (1/2, 0, 1/2), is 47 cm⁻¹, moving the atoms mostly perpendicular to c, with 100% of its kinetic energy on Ba.", "A separate calculation of its harmonic spectrum, by frozen waves, found no imaginary mode at its own wavevectors.", "The remaining notes are on the crystal's structure and ground state.", "Without a U, the gap in r²SCAN of a compound with moments on an open d shell can be several times too narrow."]}, "run_times": {"this_property": ["Drawing of randomly displaced supercells: 1 s on 4 vCPUs (Intel Xeon).", "r²SCAN single point, 106 runs (spin-polarised): from 14 s (20 atoms, 36 k-points) to 86 s (30 atoms, 80 k-points) on 16 vCPUs, summing to 56 min.", "PBEsol+U single point, 3 runs (5 atoms, spin-polarised): from 6 s (100 k-points) to 13 s (512 k-points) on 4 vCPUs (AMD EPYC), summing to 30 s.", "PBEsol+U relaxation (5 atoms, 200 k-points, spin-polarised, 6 steps): 12 s on 4 vCPUs (AMD EPYC).", "PBEsol+U single point with band energies, 2 runs (5 atoms, 400 k-points, spin-polarised): 10 s (bands at 9 k-points) and 23 s (bands at 112 k-points) on 4 vCPUs (AMD EPYC).", "PBEsol+U DFPT permittivity and Born charges with their ground state (5 atoms, 400 k-points, 800-point k-mesh for the field's response in a reduced basis, 1,536-point k-mesh for the sum of the electric susceptibility, spin-polarised): 4.9 min on 16 vCPUs (Intel Xeon).", "phono3py and FourPhonon, phonon Boltzmann transport with three-phonon scattering and randomly sampled four-phonon processes, after a fit of force constants to given forces (5 atoms, 2,890 three-phonon q-points): 3.0 min on 16 vCPUs (AMD EPYC).", "Together these used 17 vCPU-hours."]}}